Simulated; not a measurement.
{"formula": "CaAl2O(BO3)2", "space_group": "R-3c", "property": "vacancy", "of": {"defect": "B vacancy", "charge": 0}, "method": {"name": "r²SCAN supercell, relaxed in a fixed cell", "program": "dft", "known_error": "In 25 pure metals the vacancy's energy was 0.3 eV from the measured one on average and up to 1.1 eV off, and five vacancies other than O's in compounds with a gap were 0.2 to 1.1 eV too low; no alloy or metallic compound was checked, and of magnetic compounds only two oxides, whose O vacancies were 0.3 and 0.9 eV too high."}, "notes": ["It is in a supercell of 96 atoms that repeats every 9.6 Å.", "In the compound the chemical potential of B is at most its element's, and wherever it is lower, the vacancy costs less by as much.", "Only the neutral defect was calculated, though in a crystal with a gap a charged one may cost less.", "The remaining notes are on the crystal's structure and ground state.", "The gap in r²SCAN is typically 20 to 30% too narrow, by our tests."], "caution": "Some of these results are doubtful; see the notes after them.", "structure": {"cell": {"a": 4.821, "c": 46.675}, "sites": [["Ca", "6b", 0, 0, 0], ["Al", "12c", 0, 0, 0.2141], ["B", "12c", 0, 0, 0.1343], ["O", "6a", 0, 0, 0.25], ["O", "36f", 0.0316, 0.4032, 0.0314]], "relaxed_in": "r²SCAN", "starting_structure": "a calculated one from the Materials Project"}, "values": {"formation_energy_with_its_atom_put_in_its_element_eV": 10.71, "the_same_with_no_atom_moved_eV": 11.84, "element_as": "α-rhombohedral B (space group R-3m)", "change_of_net_moment_muB": 1.0}, "ground_state": {"method": "r²SCAN", "program": "dft", "energy_above_hull_meV_per_atom": 20, "magnetic_order": "none"}, "notes_on_the_results": {"notes": ["Relaxing moves the nearest atoms: 3 O by between 0.49 Å inwards and 0.24 Å outwards. That counts only the distance from the site, and the whole move is up to 1.13 Å. The distances that shorten by 0.4 Å or more, to under 3.6 Å, are 1 Ca–O from 3.30 to 2.48 Å, 1 O–O from 2.38 to 1.40 Å, 1 Al–O from 4.04 to 2.95 Å, 1 B–O from 3.39 to 2.90 Å, 1 O–O from 4.65 to 3.49 Å and 1 O–O from 4.17 to 3.51 Å.", "The crystal's gap in r²SCAN is 5.46 eV, and the vacancy leaves 1.0 electrons in it, about 0.7 eV above the valence band, and 1.0 empty states in it, about 1.8 eV above the valence band. Further filled levels lie up to about 0.2 eV above the valence band.", "Many real oxides, nitrides and halides trap a hole on one or two anions beside a cation's vacancy, and a functional without exact exchange tends to spread it. So such a vacancy's empty levels may lie much deeper in the gap, and nothing here shows that it is a shallow acceptor.", "A learned potential (PET-OMat) gave DFT its first guess. It also pushed the atoms around this vacancy to look for other minima, and the lowest that it reached in that way led DFT to a higher form. Two further starting structures for DFT had a new bond between two of the vacancy's anions, or one anion moved into the empty site. One of the first kind gave the lowest form. Also relaxed: the same site from a pushed guess, 0.43 eV higher (its largest move is O's 1.36 Å, its shortest new contact is O–O at 1.34 Å and its highest filled level lies about 0.5 eV above the valence band); the same site from its first guess, 0.84 eV higher (its largest move is O's 0.54 Å and its shortest new contact is Ca–O at 2.71 Å)."]}, "run_times": {"this_property": ["The learned potential PET-OMat, relaxations of a supercell with a vacancy (95 atoms, 1 defect position): 2.3 min on 16 vCPUs (Intel Xeon).", "r²SCAN relaxation in a fixed cell, 13 runs (4 k-points): from 16 s (95 atoms, 7 steps) to 76 s (95 atoms, spin-polarised, 12 steps) on 16 vCPUs (Intel Xeon), summing to 9.0 min.", "r²SCAN single point, 13 runs (95 atoms, spin-polarised): from 17 s (4 k-points) to 1.8 min (16 k-points) on 16 vCPUs (Intel Xeon), summing to 7.8 min.", "r²SCAN single point, 2 runs (24 atoms): 9 s (16 k-points) and 17 s (64 k-points) on 4 vCPUs.", "Together these used 5.2 vCPU-hours.", "Its runs, timed or not, include those on the perfect crystal, but not any shared ones behind its element's energy."]}}